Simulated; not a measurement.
{"formula": "Cs2CaVBr6", "space_group": "R-3m", "property": "band gap", "method": {"name": "HSE06, without phonons or spin–orbit coupling", "program": "dft", "known_error": "In our tests on 44 magnetic insulators of 3d metals, HSE06 missed the measured gap, mostly an edge of absorption, by 0.7 eV on average, and was usually too wide."}, "notes": ["Whether the gap is direct is judged in the zone of the magnetic cell, which is twice as large as the crystal's primitive cell and folds its bands.", "Excitations within a partly filled d shell can absorb light far below this gap.", "The remaining notes are on the crystal's structure and ground state.", "r²SCAN+U+rVV10 can choose the wrong magnetic order, or give one to a crystal that really has none."], "structure": {"cell": {"a": 7.715, "c": 38.857}, "sites": [["Cs", "6c", 0, 0, 0.126], ["Cs", "6c", 0, 0, 0.2911], ["Ca", "6c", 0, 0, 0.4136], ["V", "3a", 0, 0, 0], ["V", "3b", 0, 0, 0.5], ["Br", "18h", 0.1599, 0.8401, 0.0394], ["Br", "18h", 0.1638, 0.8362, 0.4606]], "relaxed_in": "r²SCAN+U+rVV10 (U = 1 eV on V)", "starting_structure": "a calculated one from the Alexandria database"}, "values": {"band_gap_eV": 4.13, "gap_type": "direct", "least_direct_gap_eV": 4.13, "sizes_of_the_largest_moments_within_atomic_spheres_μB": {"V": 2.59}}, "ground_state": {"method": "r²SCAN+U+rVV10", "program": "dft", "energy_above_hull_meV_per_atom": 21, "band_gap_eV": 3.1, "magnetic_order": "antiferromagnetic"}, "notes_on_the_results": {"notes": ["The remaining notes are on the crystal's structure and ground state.", "The spins lie 7.7 Å or more apart and hardly couple, so they would be paramagnetic at all but the lowest temperatures."]}, "run_times": {"this_property": ["HSE06 single point with band energies (40 atoms, 9 k-points, bands at 3 k-points, spin-polarised): 60 s on 32 vCPUs (AMD EPYC)."]}}